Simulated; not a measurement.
{"formula": "CaAu8Bi3", "space_group": "R3m", "property": "optical response and colour of a metal", "method": {"name": "r²SCAN", "program": "dft", "known_error": "In our tests on 21 metals, its reflectance near 633 nm missed the measured one by 4 percentage points in the median, but by 19 to 28 in copper, TiN and AuAl₂, and in an earlier test by 38 in VN."}, "notes": ["The spectrum is that of independent particles, without local fields or spin–orbit coupling. The free electrons' damping isn't calculated, but taken as 0.1 eV. The transitions between bands are smeared by 0.1 eV, and their lifetimes, which would smooth peaks and dips, are left out.", "A reflectance is a flat surface's at normal incidence, and the colour is that of its mirror reflection in daylight. They and ε are means over polarisations. The film is free-standing and has that mean ε, and the sunlight is AM1.5G. The sphere is far smaller than the wavelength, and a value for a range is a mean over photon energy.", "r²SCAN puts the filled d bands of Au too high, so any transitions from them begin too low, in a true metal by some tenths of an eV.", "The lowest plasmon is taken as the first energy at which ε₁ rises through zero with an ε₂ under 2, or under 5 if that zero is sharp. The strongest peak of energy loss can lie far higher. Over 8 eV ε₁ often grazes zero, so the plasmon can be many eV wide, and another zero could have counted. Its energy hasn't been tested against measurement."], "structure": {"cell": {"a": 5.67, "c": 27.783}, "sites": [["Ca", "3a", 0, 0, 0], ["Au", "3a", 0, 0, 0.1897], ["Au", "3a", 0, 0, 0.6884], ["Au", "9b", 0.1659, 0.8341, 0.2738], ["Au", "9b", 0.168, 0.832, 0.7708], ["Bi", "3a", 0, 0, 0.382], ["Bi", "3a", 0, 0, 0.5033], ["Bi", "3a", 0, 0, 0.8719]], "relaxed_in": "r²SCAN", "starting_structure": "a calculated one from the Alexandria database"}, "values": {"unscreened_plasma_energy_of_free_electrons_eV": 2.51, "least_unscreened_plasma_energy_over_polarisations_eV": 2.44, "polarisation_of_plasmon_and_onset": "none, as they are those of the mean ε", "lowest_plasmon_eV": 11.29, "interband_onset_eV": null, "reflectance_percent": {"450 nm": 58, "550 nm": 59, "633 nm": 61, "650 nm": 61}, "permittivity_at_633_nm": {"ε1": -2.1, "ε2": 29}, "interband_ε2": {"0.5 eV": 71, "0.75 eV": 48, "1 eV": 39, "1.25 eV": 36, "1.5 eV": 35, "2 eV": 28, "3 eV": 17, "5 eV": 6.8}, "plasmonic_quality_−ε1/ε2_at_633_nm": 0.07, "colour_CIELAB": {"L*": 81, "a*": 1, "b*": 1, "C*": 2}, "sunlight_absorbed_by_an_opaque_piece_percent": 40, "daylight_through_a_10_nm_film_percent": 17, "width_of_hyperbolic_range_eV": 0.0, "absorption_of_a_small_sphere_in_water_um2_per_um3": {"400 to 700 nm": 12, "700 to 1350 nm": 3.5}, "mean_interband_ε2_from_800_to_2500_nm": 44}, "ground_state": {"method": "r²SCAN", "program": "dft", "energy_above_hull_meV_per_atom": 28, "magnetic_order": "none"}, "notes_on_the_results": {"notes": ["The free electrons' plasma energy is 2.51 eV (2.4 across c and 2.6 along c). The mean ε₁ first rises through zero at 0.22 eV, but with an ε₂ of 69 that is too damped to count as a plasmon. The lowest zero that is sharp, or has little loss, is the plasmon at 11.29 eV.", "Up to 8 eV, the mean ε₂ of the transitions between bands has a local peak of 71 at 0.5 eV. It is already over 1 at 0.3 eV, the lowest energy that is looked at, so no onset is given. A clear window, in which it stays under 1 just above the plasmon, is looked for only where the plasmon lies under 5 eV.", "The absorption of a small sphere of it in water has no strong, clear peak between 0.5 and 5 eV, but rises to 78 μm² per μm³ by 5 eV. The sphere's plasmon needs ε₁ near −3.5 and a small ε₂.", "From 0.53 eV to 0.72 eV, ε₁ is negative for one polarisation and positive for another, and that is the widest of several such stretches. But to count as hyperbolic it has to be larger in size than ε₂ in both, and no such range is 0.05 eV wide. Within that stretch it comes nearest at 0.64 eV, where ε is 19 + 68i across c and −3.9 + 56i along c.", "The remaining notes are on the crystal's structure and ground state.", "Spin–orbit coupling takes the ground state's density of states at the Fermi level from 0.25 to 0.31 per eV per atom."]}, "run_times": {"this_property": ["r²SCAN single point with independent-particle optics (12 atoms, 256 k-points, 183 bands, k·p interpolation between the k-points): 2.9 min on 4 vCPUs (AMD EPYC)."]}}